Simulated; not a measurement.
{"formula": "MnPd3", "space_group": "Pm-3m", "property": "electric field gradients and quadrupole couplings", "method": {"name": "r²SCAN", "program": "our DFT code", "known_error": "In our tests on 74 crystals, none a known magnet or with a U, 83 quadrupole couplings lay typically 10% from the measured ones, but small ones can be far off, and in four salts with nearly degenerate d orbitals Fe's Mössbauer splittings were mostly 1.6 to 3 times too large."}, "notes": ["The gradients are for atoms at rest. Vzz is the tensor's principal value of largest size. A coupling is the size of eQVzz/h, for the isotope's tabulated quadrupole moment Q (Stone, IAEA, INDC(NDS)-0833, 2021).", "The gradient at Pd is what is left of large parts that cancel. In our repeats of gradients over 0.3 × 10²¹ V/m² that passed our other checks, our DFT code's and VASP's sizes differed by over a quarter at 3 of 36 sites of Pd and 12 of 55 of Pt.", "The remaining notes are on the crystal's structure and ground state.", "r²SCAN can give a metal moments that are too large, or that the real one lacks, and can choose the wrong order."], "caution": "Some of these results are doubtful; see the notes after them.", "structure": {"cell": {"a": 3.901}, "sites": [["Mn", "1a", 0, 0, 0], ["Pd", "3c", 0, 0.5, 0.5]], "relaxed_in": "r²SCAN", "starting_structure": "a calculated one from the Open Quantum Materials Database"}, "values": {"sites": {"Mn": {"Vzz_1e21_V_per_m2": -0.14, "asymmetry": 0.0, "isotope": "55Mn", "quadrupole_coupling_size_MHz": 1.09, "highest_NQR_line_MHz": 0.326}, "Pd": {"Vzz_1e21_V_per_m2": -2.5, "asymmetry": 0.25, "Vzz_axis": "along ⟨100⟩", "isotope": "105Pd", "quadrupole_coupling_size_MHz": 39.8, "highest_NQR_line_MHz": 11.8}}}, "ground_state": {"method": "r²SCAN", "program": "our DFT code", "energy_above_hull_meV_per_atom": 0, "magnetic_order": "antiferromagnetic", "kind_of_order_is_decided_in_this_method": false}, "notes_on_the_results": {"notes": ["By Löwdin's projections, Pd's d orbitals hold 9.39 electrons, and dxy + dx²−y² − (dxz + dyz)/2 − dz² is +0.04, with z along the axis of Vzz. These counts move charge from anions to cations, so they compare only between sites with like neighbours, and to about 0.03 electron. A positive imbalance makes Vzz more positive, but uneven p orbitals, which aren't counted, often outweigh it.", "At Mn, a coarser mesh of k-points may change the gradient by up to a quarter, or by 0.04 × 10²¹ V/m² where it is small.", "The gradients are those of the magnetic state, whose order, uneven filling of the orbitals or slight distortion can give a site a gradient or an asymmetry that the structure's symmetry forbids. Where it makes a site's atoms differ, the largest is given. Vzz runs from −2.50 to −2.24 at Pd. An NQR line leaves out the hyperfine field of that order, which would split it.", "The remaining notes are on the crystal's structure and ground state.", "The magnetic order is undecided, since the lowest states are too close to rank with confidence."]}, "run_times": {"this_property": ["Our DFT code, r²SCAN single point with electric field gradients, 2 runs (16 atoms, spin-polarised): 24 s (392 k-points) and 39 s (768 k-points) on 16 vCPUs (AMD EPYC).", "Our DFT code, r²SCAN single point (16 atoms, 864 k-points, spin-polarised): 47 s on 16 vCPUs (AMD EPYC).", "Together these used 29 vCPU-minutes."]}}